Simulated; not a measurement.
{"formula": "Y2Cu2O2TeS", "space_group": "P4mm", "property": "lattice thermal conductivity", "of": {"temperature_K": 600}, "method": {"name": "the phonons' Boltzmann equation with three-phonon, four-phonon and isotope scattering, and wave-like tunnelling between branches, on forces from r²SCAN", "program": "The DFT code, phono3py 4.13 and FourPhonon 1.3, with our own scripts for the force constants", "known_error": "In our tests near 300 K, some in PBEsol, crystals that were too anharmonic for this method or had imaginary modes came out at 0.3 to 4 times the measured value."}, "notes": ["Te and S are ordered here on sites with like surroundings, over which a real sample may mix them at random. The conductivity is the ordered model's. Scattering by disorder is left out, so the disordered alloy's may be several times lower, above all where it mixes unlike masses.", "An element's sites are numbered in the order in which the structure lists them.", "Wavevectors q are in the reciprocal axes of the conventional cell.", "The values leave out spin–orbit coupling.", "The remaining notes are on the crystal's structure and ground state.", "r²SCAN puts Cu's and Ag's filled d levels too high, so such a compound's gap is typically 0.6 to 1.1 eV too narrow, and can close.", "With spin–orbit coupling a gap in r²SCAN is usually too narrow, so it needn't be nearer the real one than the gap without."], "caution": "Some of these results are doubtful; see the notes after them.", "structure": {"cell": {"a": 3.901, "c": 8.861}, "sites": [["Y", "1a", 0, 0, 0], ["Y", "1b", 0.5, 0.5, 0.2482], ["Cu", "2c", 0.5, 0, 0.6733], ["O", "2c", 0.5, 0, 0.1242], ["Te", "1a", 0, 0, 0.4635], ["S", "1b", 0.5, 0.5, 0.8219]], "relaxed_in": "r²SCAN", "starting_structure": "a calculated one from the Open Quantum Materials Database"}, "values": {"conductivity_W_per_m_K": null}, "ground_state": {"method": "r²SCAN", "program": "dft", "energy_above_hull_meV_per_atom": 98, "magnetic_order": "none"}, "notes_on_the_results": {"notes": ["The conductivity isn't settled, since at 600 K the calculated widths of its phonons are on average 23.6% of their frequencies, counting none as over 100%, and we trust this perturbation theory only up to 8%. Without four-phonon scattering, whose calculated rates are unsure once they are so high, the mean width would be 9.7%. The fitted force constants give no imaginary phonon.", "The solution itself came to 1.14 W/(m K), as a mean over directions. That and the figures below may be far off, and count as no values. In our tests, crystals that were too anharmonic mostly came out at 0.4 to 0.9 times their measured conductivities, but CuI at 4 times. The force constants were fitted to the forces in 140 randomly displaced supercells, with Born charges found by perturbation theory with r²SCAN.", "By direction, the solution came to 1.49 W/(m K) in the plane of a and b, and 0.42 along c.", "The heat capacity is 2.38 MJ/(m³ K). In displacements as large as classical thermal motion's, the cubic forces are 26% of the harmonic ones. The strongest bonds set that figure, which says little of a loosely held atom. Over all the modes, most of which carry little heat, the phonons' widths are on average 23.6% of their frequencies, and would be 9.7% without four-phonon scattering. Four-phonon collisions make 21% of the scattering of those that carry the heat.", "Half of the heat is carried by phonons below 386 cm⁻¹, and nine tenths below 510, in a spectrum that reaches 593 and whose widest gap runs from 273 to 328. Half is carried by free paths of over 1.3 nm, in modes that hold 6.6% of the heat capacity. Half is carried by phonons that are faster than 2.9 km/s, and half by those that live longer than 0.40 ps. These medians follow whichever modes still carry the heat, so more scattering can raise them. Those figures are of the mean over directions. In the worst one, half of the heat is carried by modes that hold 0.07% of the heat capacity, and the carriers' velocities have a median component that way of 3.1 km/s, and their lifetimes a median of 2.8 ps. In the best, those are 5.2%, 2.3 km/s and 0.38 ps.", "By frequency, in steps of 100 cm⁻¹ from zero, the shares of the heat are 20, 15, 5, 15, 34 and 12%. By branch, counted from the lowest at each wavevector, the first 6 carry 3, 7, 8, 1, 1 and 0%, and the other 18 together 81%.", "These are the 8 modes with the largest shares of the heat on this mesh of 1,183 wavevectors, each with its number of equivalent wavevectors, its frequency, speed and lifetime, and their joint share: branch 3 at q = (0, 0, 1/7), ×2, 24 cm⁻¹, 4.4 km/s, 18 ps, 3.0%; branch 3 at q = (1/13, 0, 0), ×4, 35 cm⁻¹, 4.7 km/s, 3.4 ps, 1.8%; branch 3 at q = (1/13, 0, 1/7), ×8, 39 cm⁻¹, 4.1 km/s, 2.0 ps, 1.3%; branch 2 at q = (1/13, 1/13, 1/7), ×8, 31 cm⁻¹, 2.7 km/s, 4.1 ps, 1.0%; branch 2 at q = (1/13, 1/13, 0), ×4, 30 cm⁻¹, 2.9 km/s, 6.0 ps, 1.0%; branch 2 at q = (1/13, 0, 1/7), ×8, 21 cm⁻¹, 2.5 km/s, 3.5 ps, 0.8%; branch 22 at q = (2/13, 1/13, 3/7), ×16, 484 cm⁻¹, 5.1 km/s, 0.55 ps, 0.7%; branch 21 at q = (2/13, 1/13, 3/7), ×16, 454 cm⁻¹, 5.8 km/s, 0.40 ps, 0.7%. The modes nearest Γ also stand for the longer waves that the mesh misses, so their shares, and those of the lowest frequencies, depend on the mesh. The four-phonon rates are sampled at random, so the lifetime and share of a mode that is scattered mostly that way can be far off.", "It would be 33% higher without four-phonon scattering, the same with one isotope of each element, and 3% lower by relaxation times, which treat every collision as resisting the flow. Tunnelling between modes gives 23% of it, or 0.26 W/(m K), which is left out of the shares of the heat above. Our own correction for the longest sound waves, which phono3py's mesh samples poorly, gives 3% of the conductivity. In grains of 100 nm, whose walls scatter every phonon, it is 1.10 W/(m K), or 96% as much. That includes 0.26 W/(m K) of tunnelling, which was calculated again with the walls' scattering added to the modes' widths. Of the heat in those grains, tunnelling aside, half is carried below 388 cm⁻¹ and nine tenths below 511, and the lowest three branches carry 15%. With tunnelling, the conductivity within such a grain is 1.47 W/(m K) along a, 1.47 along b and 0.38 along c. Tunnelling isn't calculated again for the mean values without four-phonon scattering and with one isotope of each element, but is held at 0.26 W/(m K).", "By the fitted force constants, the lowest optical mode at Γ is 55 cm⁻¹, moving the atoms mostly perpendicular to c, with 45% of its kinetic energy on Y (27% on Y1 and 18% on Y2) and 42% on Cu; and the lowest mode of the waves that double the cell, at Z, is 27 cm⁻¹, moving the atoms mostly perpendicular to c, with 45% of its kinetic energy on Y (24% on Y1 and 21% on Y2), 28% on Te and 20% on Cu. Under 40 cm⁻¹ the fit can be off by tens of cm⁻¹, and can hide a weak instability. A mode can be low because its atoms are heavy, so these shares needn't show which atom is held most loosely.", "At 600 K its phonons are strongly damped. Heat then also shifts their frequencies, which is left out, and can change the value by a third or more.", "A separate calculation of its harmonic spectrum, by frozen waves, found no imaginary mode at its own wavevectors."]}, "run_times": {"this_property": ["Drawing of randomly displaced supercells: 1 s on 4 vCPUs (AMD EPYC).", "r²SCAN single point, 128 runs: from 12 s (24 atoms, 12 k-points) to 43 s (40 atoms, 10 k-points) on 4 vCPUs (Intel Xeon), summing to 56 min.", "r²SCAN single point, 16 runs: from 8 s (40 atoms, 12 k-points) to 23 s (40 atoms, 3×3×3 k-mesh) on 16 vCPUs, summing to 3.4 min.", "r²SCAN DFPT permittivity and Born charges with their ground state (8 atoms, 192 k-points, further k-points of its own for the field's response): 22 s on 16 vCPUs (Intel Xeon).", "phono3py and FourPhonon, phonon Boltzmann transport with three-phonon scattering and randomly sampled four-phonon processes, after a fit of force constants to given forces (8 atoms, 1,183 three-phonon q-points): 2.1 min on 16 vCPUs (Intel Xeon).", "Together these used 5.3 vCPU-hours."]}}